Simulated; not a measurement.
{"formula": "SnP2O7", "space_group": "P-1", "property": "Seebeck coefficient against doping and temperature", "of": {"carriers": "electrons"}, "method": {"name": "Boltzmann equation at a constant relaxation time, on r²SCAN's bands with spin–orbit coupling", "program": "The DFT code and BoltzTraP2 26.3.1", "known_error": "In our only tests with gaps over 1 eV in r²SCAN, on three oxides and TiCoSb, whose gaps reach 2.2 eV, it fell short of all 14 measured coefficients, typically by a third."}, "notes": ["BoltzTraP2 interpolated the bands from 143 k-points that symmetry leaves distinct, and misses further points near the edges by about 1 meV.", "Each mass is that of one parabolic band with as many electrons and the same conductivity or Seebeck coefficient.", "The values without an axis are for grains of all orientations side by side. In so low a symmetry the axes are the conductivity's principal ones, which are found anew at each doping and temperature.", "While one sign of carrier conducts, the coefficient depends on how the relaxation time changes with energy, and not on its length. The second set of values has scattering in proportion to the density of states, which in doped crystals missed measurements by more, nearly always falling short, and sometimes had the wrong sign.", "The highest power factor is sought among the dopings of 10¹⁷ to 10²¹ per cm³ that give the coefficient the carriers' own sign, and leave the Fermi level within 0.5 eV of the gap.", "Doping only moves the Fermi level in the static crystal's bands, which is crude at 10²¹ per cm³. Phonon drag and polarons are left out, and whether the crystal can be so doped or so heated isn't calculated.", "The remaining notes are on the crystal's structure and ground state.", "The gap in r²SCAN is typically 20 to 30% too narrow, by our tests."], "values": {"net_doping_per_cm3": [1e+18, 1e+19, 1e+20, 1e+21], "seebeck_coefficient_microvolt_per_K": {"300 K": [-441, -248, -89, -19], "600 K": [-532, -336, -154, -37], "900 K": [-586, -388, -199, -54]}, "seebeck_coefficient_with_scattering_by_density_of_states_microvolt_per_K": {"300 K": [-390, -201, -57, 2], "600 K": [-479, -284, -108, 2], "900 K": [-530, -333, -147, -4]}, "seebeck_coefficient_by_axis_microvolt_per_K": {"best conducting": {"300 K": [-441, -247, -89, -22], "600 K": [-531, -335, -153, -45], "900 K": [-584, -386, -197, -68]}, "second": {"300 K": [-442, -248, -90, -18], "600 K": [-534, -337, -156, -35], "900 K": [-589, -392, -203, -49]}, "third": {"300 K": [-441, -248, -88, -17], "600 K": [-532, -335, -154, -29], "900 K": [-585, -387, -198, -43]}}, "conductivity_over_relaxation_time_1e18_per_ohm_m_s": {"300 K": [0.041, 0.41, 3.9, 28], "600 K": [0.039, 0.39, 3.7, 26], "900 K": [0.036, 0.36, 3.5, 25]}, "conductivity_over_relaxation_time_by_axis_1e18_per_ohm_m_s": {"best conducting": {"300 K": [0.044, 0.44, 4.1, 29], "600 K": [0.042, 0.41, 3.9, 29], "900 K": [0.039, 0.38, 3.7, 27]}, "second": {"300 K": [0.041, 0.41, 3.9, 28], "600 K": [0.039, 0.39, 3.8, 27], "900 K": [0.037, 0.37, 3.6, 25]}, "third": {"300 K": [0.038, 0.38, 3.6, 25], "600 K": [0.036, 0.35, 3.4, 24], "900 K": [0.033, 0.33, 3.2, 22]}}, "fermi_level_above_the_conduction_band_bottom_eV": {"300 K": [-0.07, 0.0, 0.11, 0.45], "600 K": [-0.19, -0.07, 0.09, 0.44], "900 K": [-0.34, -0.16, 0.05, 0.42]}, "conductivity_mass_in_electron_masses": {"300 K": [0.69, 0.69, 0.73, 1.0], "600 K": [0.73, 0.73, 0.76, 1.1], "900 K": [0.78, 0.78, 0.81, 1.1]}, "seebeck_mass_in_electron_masses": {"300 K": [0.67, 0.67, 0.68, 0.63], "600 K": [0.68, 0.68, 0.68, 0.62], "900 K": [0.68, 0.68, 0.69, 0.61]}, "highest_power_factor_over_relaxation_time_1e10_W_per_m_K2_s": {"300 K": 3.3, "600 K": 8.9, "900 K": 15}, "doping_at_that_power_factor_per_cm3": {"300 K": 4e+19, "600 K": 1e+20, "900 K": 2e+20}, "seebeck_coefficient_at_that_power_factor_microvolt_per_K": {"300 K": -136, "600 K": -139, "900 K": -149}, "gap_of_these_bands_eV": 5.08}, "structure": {"cell": {"a": 5.116, "b": 6.764, "c": 8.415, "alpha": 68.66, "beta": 88.81, "gamma": 88.8}, "sites": [["Sn", "2i", 0.2419, 0.2104, 0.2312], ["P", "2i", 0.2474, 0.1161, 0.6636], ["P", "2i", 0.2768, 0.4512, 0.8127], ["O", "2i", 0.0356, 0.9407, 0.2842], ["O", "2i", 0.0958, 0.6414, 0.7396], ["O", "2i", 0.1765, 0.2867, 0.9781], ["O", "2i", 0.2857, 0.344, 0.6733], ["O", "2i", 0.3099, 0.1494, 0.4804], ["O", "2i", 0.4372, 0.9623, 0.7866], ["O", "2i", 0.4439, 0.4843, 0.1746]], "relaxed_in": "r²SCAN", "starting_structure": "a calculated one from the Materials Project"}, "ground_state": {"method": "r²SCAN", "program": "dft", "energy_above_hull_meV_per_atom": 0, "magnetic_order": "none"}, "notes_on_the_results": {"notes": ["The bands have a gap of 5.08 eV, against a gap of 5.08 eV without spin–orbit coupling.", "Within 0.3 eV of their bottom, the conduction bands have minima at Γ (one valley)."]}, "run_times": {"this_property": ["r²SCAN+SOC single point with band energies, 3 runs (20 atoms, 45 k-points): from 17 s (bands at 7 k-points) to 52 s (bands at 102 k-points) on 16 vCPUs (AMD EPYC), summing to 1.8 min.", "BoltzTraP2, band interpolation and Boltzmann transport (20 atoms, 14 bands, 143 irreducible k-points): 6 s on 4 vCPUs (Intel Xeon).", "BoltzTraP2, band interpolation and search for valleys (20 atoms, 14 bands, 143 irreducible k-points): 3 s on 4 vCPUs (Intel Xeon).", "Together these used 30 vCPU-minutes."]}}